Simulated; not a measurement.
{"formula": "ThC", "space_group": "Fm-3m", "property": "phonon-limited electrical resistivity", "method": {"name": "Harmonic phonons and their coupling to the electrons by linear response in r²SCAN, without spin–orbit coupling, and then the Boltzmann equation, whose result our own script scales to the converged plasma energy", "program": "dft", "known_error": "In our tests it gave 0.35 to 1.6 times the measured resistivities of 37 compounds, and typically 0.85 times."}, "notes": ["The mesh of phonons stands for a supercell 15 Å wide. The electrons' smearing of 0.4 eV, with which the phonons were calculated, can hide a weak charge-density wave. For the sums over the Fermi surface, the phonons and their coupling were interpolated onto a much denser mesh.", "The wire is a square one along an edge of the cubic cell, whose walls scatter every electron diffusely. Wires in other directions may differ: in our two tests on cubic metals, they gave up to 7% more in NiAl, and about twice as much in ReO₃.", "Spin–orbit coupling is left out, which may matter with Th.", "In our tests on 20 superconductors, λ in r²SCAN was typically 1.5 times the value inferred from experiment."], "caution": "Some of these results are doubtful; see the notes after them.", "structure": {"cell": {"a": 5.364}, "sites": [["Th", "4a", 0, 0, 0], ["C", "4b", 0.5, 0.5, 0.5]], "relaxed_in": "r²SCAN", "starting_structure": "a calculated one from the Materials Project"}, "values": {"resistivity_300K_microohm_cm": 53, "resistivity_rise_300K_percent_per_K": 0.39, "resistivity_77K_microohm_cm": 6.0, "resistivity_of_8nm_wire_along_best_of_three_axes_300K_microohm_cm": 75, "current_weighted_mean_free_path_300K_nm": 4.9, "drude_lifetime_300K_fs": 7.9, "electronic_thermal_conductivity_by_wiedemann_franz_300K_W_per_m_K": 14, "plasma_energy_eV": 3.4, "root_mean_square_fermi_speed_1e6_m_per_s": 0.47, "states_of_both_spins_at_fermi_level_per_eV_per_atom": 0.4, "electron_phonon_coupling_lambda": 0.7, "transport_electron_phonon_coupling": 0.73, "phonon_energy_below_which_half_of_the_transport_coupling_lies_meV": 28, "phonon_energy_below_which_half_of_the_resistivity_at_77K_lies_meV": 14}, "measured": ["Measured: resistivity 25 μΩ cm (298 K, 0.25% free carbon).", "Measured: resistivity 25 μΩ cm (NaCl type, 298 K).", "Measured: resistivity 25 μΩ cm (rock salt)."], "ground_state": {"method": "r²SCAN", "program": "dft", "energy_above_hull_meV_per_atom": 0, "magnetic_order": "none"}, "notes_on_the_results": {"notes": ["In μΩ cm, the resistivity is 1207 times the transport coupling, λ_tr, over the square of the plasma energy in eV, times 0.91 for how fully 300 K excites the phonons, and times 0.77 for the rest: the current favours the states that scatter least, and the bands change within kT of the Fermi level. The rise with temperature and the value at 77 K are by Ziman's formula, which at 77 K lay 10 to 80% above the full Boltzmann equation in our tests.", "The mean free path isn't scaled to the converged plasma energy, and its convergence with the mesh for the Fermi surface wasn't checked. With an eighth of the points on the mesh for the Fermi surface, the resistivity comes out 1% lower, and the wire's differs by 2%. The full mesh's density of states is within 3% of the converged one. The phonons' own mesh wasn't refined.", "The remaining notes are on the crystal's structure and ground state.", "Spin–orbit coupling takes the ground state's density of states at the Fermi level from 0.40 to 0.53 per eV per atom."]}, "run_times": {"this_property": ["r²SCAN single point (2 atoms, 6×6×6 k-mesh): 7 s on 4 vCPUs (AMD EPYC 7R43).", "r²SCAN relaxation, 2 runs (2 atoms, 3 steps): 6 s (5,488 k-points) and 8 s (13×13×13 k-mesh) on 4 vCPUs (Intel Xeon).", "r²SCAN DFPT electron–phonon coupling with its ground state, Boltzmann resistivity and Eliashberg equations (2 atoms, 12×12×12 k-mesh, 4×4×4 q-mesh, 32×32×32 fine k- and q-mesh): 70 s on 16 vCPUs (AMD EPYC).", "Together these used 20 vCPU-minutes."]}}